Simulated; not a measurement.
{"formula": "LaAgGa", "space_group": "Imm2", "property": "orbital make-up of the electronic states", "method": {"name": "r²SCAN, with Löwdin's projections of the states", "program": "our DFT code", "known_error": "In our tests on 61 crystals, our DFT code and VASP agreed within 0.05 eV on a centre and 1 point on a share nine times in ten, but another choice of orbitals often changes a share by 10 to 60% of itself, and typically moves a centre by 0.1 eV, or by 0.3 for an early metal's d and 0.7 for a metal's p."}, "notes": ["Our DFT code projects the states on free atoms' orbitals, made orthogonal by Löwdin's method, and our own script averages over energy, so counts and shares are approximate.", "A shell's centre is the mean energy of the middle 80% of its filled states, over all its element's atoms, and its marks are the means around their 10% and 90% points. Its count includes its share of the bonds, so a formally empty shell has one too.", "Energies are from the Fermi level, and states are counted down to −12 eV, or −17 for La 5d, Ga 4s and Ga 4p. A shell may have gaps between its marks, so its centre is a mean and needn't be a level. Weight in a distant band can pull a mark far out, and the centre too.", "Densities of states are of both spins, and are converged to about 5%, except beside narrow peaks and in dips. Those at the Fermi level are averaged over about 0.1 eV, so beside a steep edge they take in its tail.", "The rest of the states lies in shells that aren't named, such as most elements' outer s, or in no orbital, as between the atoms. Most metals' empty p shells aren't projected on, so their neighbours' counts and shares take in part of that weight.", "The d shell of La is wide enough to take in part of the neighbours' states, so its weight in the filled states and at the Fermi level can be too high.", "The f shell of La is empty in the free atom, so its count is mixed in from other states, and its weight in the filled states and at the Fermi level depends much on the projection."], "caution": "The crystal's structure or ground state is in some doubt; see the notes after the results.", "values": {"filled_shells": {"La 5d": {"electrons_per_atom": 2.1, "centre_eV": -2.3, "lower_mark_eV": -6.2, "upper_mark_eV": -0.4}, "La 4f": {"electrons_per_atom": 0.2, "centre_eV": -1.56, "lower_mark_eV": -5.3, "upper_mark_eV": -0.3}, "Ag 4d": {"electrons_per_atom": 9.7, "centre_eV": -5.28, "lower_mark_eV": -5.7, "upper_mark_eV": -4.6}, "Ga 4s": {"electrons_per_atom": 1.2, "centre_eV": -6.27, "lower_mark_eV": -7.7, "upper_mark_eV": -2.8}, "Ga 4p": {"electrons_per_atom": 2.4, "centre_eV": -1.93, "lower_mark_eV": -5.2, "upper_mark_eV": -0.5}}, "states_at_the_fermi_level_per_eV_per_atom": 0.44, "mean_states_per_eV_per_atom_in_ranges_from_the_fermi_level": {"−1.5 to 0 eV": 0.62, "−0.3 to 0 eV": 0.36, "0 to 0.3 eV": 0.53, "0 to 1.5 eV": 0.68}, "shares_at_the_fermi_level_percent": {"La 5d": 58, "Ga 4p": 19, "La 4f": 5, "Ag 4d": 3, "Ga 4s": 1, "the rest": 14}, "states_at_the_fermi_level_per_eV_per_atom_of_its_element": {"La 5d": 0.77, "La 4f": 0.067, "Ag 4d": 0.036, "Ga 4s": 0.016, "Ga 4p": 0.25}}, "structure": {"cell": {"a": 4.725, "b": 7.455, "c": 8.031}, "sites": [["La", "2a", 0, 0, 0], ["La", "2b", 0, 0.5, 0.0582], ["Ag", "4d", 0, 0.2178, 0.3657], ["Ga", "4d", 0, 0.3103, 0.6982]], "relaxed_in": "r²SCAN", "starting_structure": "a calculated one, made by putting other elements into a structure from the Materials Project or the Crystallography Open Database and relaxing it with the learned potential PET-OMat"}, "ground_state": {"method": "r²SCAN", "program": "our DFT code", "energy_above_hull_meV_per_atom": 0, "magnetic_order": "none"}, "notes_on_the_results": {"notes": ["Within 1.5 eV of the Fermi level the density of states, per eV and atom and averaged over about 0.1 eV, is highest (1.03) at +0.50 eV. Within 1.5 eV of the Fermi level it is lowest (0.34) at −0.15 eV.", "The remaining notes are on the crystal's structure and ground state.", "Learned potentials relaxed some other structures of this formula and put them higher, and DFT didn't calculate them, so one may still be lower."]}, "run_times": {"this_property": ["Our DFT code, r²SCAN single point with density of states (6 atoms, 9×9×9 k-mesh, 16×16×16 k-mesh for the density of states): 48 s on 16 vCPUs (AMD EPYC)."]}}